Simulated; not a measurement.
{"material": "amorphous SiO₂/largely crystalline HfO₂ with an oxide layer of Ra, at 3.6×10¹⁴ cations/cm²", "family": "thinner and thicker dipole layers between amorphous silica and largely crystalline hafnia", "design": {"dopant": "Ra", "codopant": null, "share": 50, "cations": 4}, "added_cations_1e14_per_cm2": {"Ra": 3.63}, "method": "Learned potentials made this structure. NEP89 quenched the two films, and PET-MAD relaxed them, and then, with every mass set to 25 u, melted the middle of the stack at 5000 K, held it at 3200 K for 4.5 ps, cooled it to 1400 K in 9 ps and then to 100 K, and relaxed it. r²SCAN at 500 eV (PAW, Γ point, dipole correction) then relaxed it for up to 12 steps, towards 0.12 eV/Å. Atoms tagged 0 stayed where the potentials put them, and those tagged 2 moved as one body. The undoped stacks' and crystalline oxides' values were calculated beforehand in the DFT code, with the same PAW files. A threshold shift is the vacuum step of a blank, which is the same stack with a layer of HfO₂, less this stack's. The blank's layer has as many cations as this one. What HSE06 adds to the blank is taken from a blank with eight. No cell was tested for whether bonds still join the silica to the hafnia.", "check_against_measurements": "At this dose the method failed its check. With La, Al and Y, mean shifts from the blank were 0.165 V off, where predicting no shift gives 0.166, though the three came out in the measured order. From the stack with no layer, which wasn't the check's zero, they were 0.05 V off. The measured values were interpolated or scaled from other doses, and the other elements and quantities are unchecked at this one. No measured shift was compared for Ra.", "limits": "There is no silicon channel, gate metal or fixed charge, and the layer was put at the interface by hand. The potentials have no explicit long-range electrostatics. PET-MAD's energies favour large dipoles more than r²SCAN's do, so it probably exaggerates differences between layers. The slab's free faces can set its gap. The melt's height is fixed by an assumed volume for each oxide, which the added thickness mostly repeats.", "note": "This is one small glass. Its step scatters from glass to glass by 0.6 to 1.2 V, depending on the layer, so only the mean of many is a prediction. A state's shares are as the DFT code divides it among the atoms, and another division would give other shares.", "zero_of_the_shifts": "The blank only adds HfO₂ to HfO₂, which should shift nothing, yet its vacuum step lies 0.21 ± 0.05 V from that of the stack with no layer, for an unknown cause. So the zero of these shifts is unsure by about that much, and those from the blank were mostly more negative than the measured ones.", "threshold_shift_of_all_cells_V": {"mean": -0.875, "standard_error": 0.082, "cells": 128, "mean_from_the_stack_with_no_layer": -0.662}, "r2SCAN": {"vacuum_step_hafnia_less_silica_eV": -1.007, "slab_gap_eV": 3.997, "highest_filled_state_shares": {"Si": 0.0, "O": 0.91, "Hf": 0.03, "Ra": 0.05}, "lowest_empty_state_shares": {"Si": 0.01, "O": 0.49, "Hf": 0.45, "Ra": 0.06}, "threshold_shift_V": -1.4, "largest_force_left_eV_per_angstrom": 0.075, "dopants": {"Ra": {"effective_coordination_number": 5.47, "oxygen_bond_angstrom": 2.766, "share_of_its_oxygens_on_Si": 0.33, "share_of_its_oxygens_on_Hf": 0.78}}, "Si_O_Si_bridges": 45, "oxygens_on_one_Si": 6, "O_O_bonds": 0}, "structure_from_the_learned_potentials": {"cell_angstrom": [10.5, 10.5, 29.0], "elements": "Si O O O O O Si O O O O O Si Si O Si O O O Si O O O Si O Si Si Si O O Si Si O Si Si Si O O O Si Si O Si O O Si O O O O O Si O Si O O O O Si O Si O Si O O O O O O O O O O O O O O O Hf Hf O O O O O Hf Hf Hf Hf O O O O O O O Hf O Hf Hf O Hf O Hf Hf O O O O O Hf O O O O O O Hf O O O Hf O O Hf Hf O Hf O O Hf O Hf Hf O Hf O O O O O O Hf Hf Ra Ra O Ra O O Ra O", "tags": "11011111001111111000010010000111011000100000100000101010101000101110011111122212122121211121221121222221222111211212211212111112221221221112221111111111", "positions_angstrom": [[9.807, 1.376, 11.965], [3.371, 5.372, 13.491], [5.498, 1.942, 8.065], [6.366, 6.655, 14.208], [2.267, 0.047, 15.102], [3.743, 8.124, 10.202], [2.684, 6.983, 9.68], [0.836, 4.92, 13.556], [8.62, 5.064, 6.966], [3.021, 6.167, 8.272], [1.624, 3.383, 11.443], [7.615, 3.813, 11.304], [5.086, 8.816, 10.829], [7.329, 2.63, 12.399], [5.775, 8.256, 12.191], [0.392, 4.091, 12.227], [7.803, 6.4, 12.029], [2.45, 4.68, 6.062], [6.457, 4.384, 8.294], [3.416, 8.642, 6.526], [3.221, 0.674, 7.705], [8.249, 5.779, 9.523], [1.993, 8.897, 7.322], [6.089, 3.212, 7.243], [10.116, 2.791, 12.788], [8.752, 9.887, 7.588], [2.376, 6.126, 6.757], [6.188, 8.374, 8.077], [5.011, 3.895, 6.24], [7.66, 3.189, 13.883], [3.817, 5.301, 11.922], [4.816, 0.821, 12.592], [9.232, 0.253, 6.288], [8.356, 5.23, 11.022], [2.217, 4.665, 14.441], [0.744, 7.982, 7.849], [3.233, 3.182, 8.058], [9.786, 8.64, 7.76], [1.197, 7.605, 9.396], [7.53, 5.58, 8.081], [8.826, 3.444, 6.867], [0.48, 1.343, 7.905], [0.002, 1.269, 6.346], [3.533, 9.895, 5.496], [2.691, 5.976, 10.966], [3.462, 3.5, 6.459], [7.404, 2.807, 6.395], [4.726, 8.61, 7.46], [8.807, 0.345, 8.907], [3.287, 2.171, 5.552], [5.292, 5.876, 11.766], [3.953, 1.818, 8.607], [3.418, 1.685, 10.092], [2.821, 0.724, 6.099], [4.082, 3.798, 11.431], [9.991, 2.781, 5.939], [3.232, 1.511, 12.545], [9.069, 2.975, 8.409], [6.306, 6.783, 12.643], [6.768, 6.92, 7.659], [9.789, 1.638, 8.966], [0.836, 6.633, 6.919], [3.034, 2.612, 11.331], [7.237, 9.408, 7.414], [4.817, 10.337, 11.298], [10.318, 1.709, 10.466], [3.666, 5.379, 19.782], [3.229, 7.18, 5.845], [1.272, 0.677, 5.585], [9.949, 5.05, 11.361], [8.201, 1.29, 12.019], [6.19, 8.651, 9.664], [0.979, 5.281, 18.867], [9.014, 5.256, 19.75], [0.914, 1.75, 19.402], [10.099, 5.332, 23.455], [2.042, 5.338, 23.494], [7.61, 3.59, 21.686], [8.9, 3.028, 15.625], [0.894, 0.082, 23.075], [1.029, 8.767, 19.105], [10.137, 3.582, 21.497], [2.043, 8.832, 23.494], [6.708, 7.268, 18.153], [4.844, 5.344, 23.436], [10.466, 10.425, 19.485], [3.475, 8.837, 21.96], [10.344, 3.451, 19.424], [2.756, 5.375, 17.837], [3.733, 1.875, 19.816], [4.846, 1.843, 23.438], [9.044, 8.752, 19.853], [10.136, 7.084, 21.498], [4.885, 7.089, 21.477], [6.796, 10.223, 18.491], [6.235, 1.859, 19.626], [8.727, 5.34, 21.982], [3.903, 6.926, 17.651], [8.727, 1.84, 21.982], [0.895, 7.085, 23.076], [7.612, 7.092, 21.686], [6.135, 0.092, 23.069], [4.844, 8.841, 23.434], [1.435, 1.294, 14.034], [0.896, 3.584, 23.076], [2.356, 0.084, 21.676], [4.884, 3.587, 21.481], [0.107, 2.062, 15.323], [7.715, 8.81, 15.918], [2.535, 3.088, 14.537], [6.137, 3.591, 23.069], [4.422, 0.423, 17.413], [7.609, 1.72, 16.224], [7.284, 5.342, 23.499], [6.702, 3.574, 17.909], [2.359, 3.587, 21.679], [10.1, 8.84, 23.454], [8.08, 8.85, 17.783], [8.277, 4.938, 16.143], [2.046, 1.833, 23.494], [5.09, 0.365, 14.06], [6.137, 7.092, 23.066], [6.21, 5.308, 19.59], [9.312, 7.074, 17.745], [5.018, 7.008, 19.344], [7.722, 5.386, 18.142], [0.192, 0.299, 12.728], [3.476, 1.836, 21.962], [7.287, 1.843, 23.504], [7.609, 0.093, 21.688], [5.13, 3.546, 19.359], [7.284, 8.843, 23.5], [3.475, 5.339, 21.962], [4.943, 0.244, 19.299], [2.356, 7.087, 21.675], [8.727, 8.842, 21.98], [9.383, 3.162, 17.718], [8.944, 1.897, 19.91], [3.882, 3.758, 17.67], [4.883, 0.09, 21.481], [10.104, 1.834, 23.45], [10.135, 0.08, 21.495], [10.42, 7.129, 19.39], [7.734, 1.644, 18.272], [2.251, 1.56, 17.237], [4.918, 8.874, 15.623], [5.799, 2.102, 12.293], [8.975, 6.996, 14.736], [4.22, 8.853, 19.761], [9.318, 0.092, 17.896], [5.38, 2.953, 15.353], [2.096, 5.346, 15.882]]}, "structure_after_r2SCAN": {"cell_angstrom": [10.5, 10.5, 29.0], "elements": "Si O O O O O Si O O O O O Si Si O Si O O O Si O O O Si O Si Si Si O O Si Si O Si Si Si O O O Si Si O Si O O Si O O O O O Si O Si O O O O Si O Si O Si O O O O O O O O O O O O O O O Hf Hf O O O O O Hf Hf Hf Hf O O O O O O O Hf O Hf Hf O Hf O Hf Hf O O O O O Hf O O O O O O Hf O O O Hf O O Hf Hf O Hf O O Hf O Hf Hf O Hf O O O O O O Hf Hf Ra Ra O Ra O O Ra O", "tags": "11011111001111111000010010000111011000100000100000101010101000101110011111122212122121211121221121222221222111211212211212111112221221221112221111111111", "positions_angstrom": [[9.797, 1.336, 11.955], [3.319, 5.271, 13.529], [5.498, 1.942, 8.065], [6.339, 6.61, 14.226], [2.174, -0.13, 15.062], [3.752, 8.06, 10.222], [2.677, 6.937, 9.707], [0.809, 4.817, 13.64], [8.62, 5.064, 6.966], [3.021, 6.167, 8.272], [1.633, 3.314, 11.519], [7.587, 3.743, 11.451], [5.099, 8.757, 10.842], [7.313, 2.512, 12.517], [5.821, 8.198, 12.174], [0.38, 4.016, 12.285], [7.802, 6.317, 12.072], [2.45, 4.68, 6.062], [6.457, 4.384, 8.294], [3.416, 8.642, 6.526], [3.221, 0.674, 7.705], [8.212, 5.694, 9.56], [1.993, 8.897, 7.322], [6.089, 3.212, 7.243], [10.087, 2.721, 12.82], [8.752, 9.887, 7.588], [2.376, 6.126, 6.757], [6.188, 8.374, 8.077], [5.011, 3.895, 6.24], [7.64, 2.941, 14.04], [3.791, 5.23, 11.968], [4.794, 0.686, 12.628], [9.232, 0.253, 6.288], [8.337, 5.142, 11.075], [2.208, 4.524, 14.506], [0.744, 7.982, 7.849], [3.233, 3.182, 8.058], [9.786, 8.64, 7.76], [1.202, 7.588, 9.392], [7.53, 5.58, 8.081], [8.826, 3.444, 6.867], [0.48, 1.343, 7.905], [0.002, 1.269, 6.346], [3.533, 9.895, 5.496], [2.68, 5.905, 10.972], [3.462, 3.5, 6.459], [7.404, 2.807, 6.395], [4.726, 8.61, 7.46], [8.807, 0.345, 8.907], [3.287, 2.171, 5.552], [5.254, 5.835, 11.81], [3.953, 1.818, 8.607], [3.422, 1.672, 10.089], [2.821, 0.724, 6.099], [4.086, 3.731, 11.47], [9.991, 2.781, 5.939], [3.227, 1.399, 12.55], [9.069, 2.975, 8.409], [6.305, 6.722, 12.665], [6.768, 6.92, 7.659], [9.789, 1.638, 8.966], [0.836, 6.633, 6.919], [3.042, 2.539, 11.381], [7.237, 9.408, 7.414], [4.81, 10.277, 11.28], [10.29, 1.742, 10.463], [3.646, 5.022, 19.94], [3.229, 7.18, 5.845], [1.272, 0.677, 5.585], [9.94, 4.951, 11.382], [8.196, 1.21, 12.03], [6.19, 8.627, 9.657], [0.978, 4.905, 19.008], [9.012, 4.89, 19.933], [0.911, 1.376, 19.537], [10.12, 4.956, 23.631], [2.063, 4.962, 23.67], [7.631, 3.214, 21.862], [8.838, 2.745, 15.804], [0.915, -0.294, 23.251], [1.018, 8.379, 19.266], [10.158, 3.205, 21.673], [2.064, 8.455, 23.67], [6.69, 6.934, 18.369], [4.865, 4.968, 23.612], [10.477, 10.048, 19.656], [3.496, 8.46, 22.135], [10.347, 3.071, 19.588], [2.754, 5.04, 17.96], [3.729, 1.514, 19.996], [4.866, 1.467, 23.613], [9.054, 8.389, 20.048], [10.157, 6.708, 21.674], [4.906, 6.712, 21.653], [6.774, 9.871, 18.66], [6.215, 1.491, 19.785], [8.748, 4.963, 22.158], [3.915, 6.577, 17.806], [8.748, 1.463, 22.158], [0.916, 6.708, 23.252], [7.634, 6.715, 21.862], [6.156, -0.284, 23.245], [4.865, 8.465, 23.609], [1.407, 1.185, 14.044], [0.917, 3.207, 23.252], [2.377, -0.292, 21.852], [4.905, 3.211, 21.657], [0.075, 1.902, 15.362], [7.722, 8.496, 16.122], [2.523, 2.946, 14.564], [6.158, 3.214, 23.245], [4.395, 0.098, 17.564], [7.622, 1.367, 16.397], [7.305, 4.965, 23.675], [6.697, 3.207, 18.1], [2.38, 3.211, 21.855], [10.121, 8.464, 23.63], [8.061, 8.494, 17.973], [8.226, 4.626, 16.346], [2.067, 1.457, 23.67], [5.016, 0.098, 14.055], [6.158, 6.715, 23.242], [6.184, 4.944, 19.757], [9.28, 6.712, 17.937], [4.993, 6.65, 19.51], [7.704, 5.052, 18.324], [0.237, 0.254, 12.635], [3.497, 1.46, 22.138], [7.308, 1.467, 23.68], [7.63, -0.283, 21.863], [5.105, 3.181, 19.508], [7.305, 8.466, 23.676], [3.496, 4.962, 22.138], [4.913, -0.115, 19.435], [2.377, 6.71, 21.85], [8.748, 8.466, 22.156], [9.397, 2.799, 17.879], [8.941, 1.536, 20.087], [3.852, 3.423, 17.805], [4.904, -0.287, 21.656], [10.125, 1.457, 23.626], [10.156, -0.296, 21.671], [10.41, 6.743, 19.556], [7.73, 1.282, 18.441], [2.169, 1.261, 17.302], [4.969, 8.542, 15.726], [5.779, 1.984, 12.414], [8.958, 6.687, 14.862], [4.195, 8.489, 19.96], [9.325, -0.278, 18.08], [5.298, 2.396, 15.572], [2.114, 5.134, 15.988]]}, "run_times": ["melt and quench of 2 cells with the learned potential PET-MAD, 64 runs (152 atoms): 1,861 to 4,522 s each on 4 vCPUs (AMD EPYC, Intel Xeon).", "r²SCAN relaxation, 128 runs (152 atoms): 225 to 1,373 s each on 16 vCPUs (AMD EPYC, Intel Xeon).", "HSE06 single point, 4 runs (152 atoms): 377 to 443 s each on 16 vCPUs (AMD EPYC)."]}